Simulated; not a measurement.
{"formula": "Ca4PrO(BO3)3", "space_group": "Cm", "property": "the electronic and static permittivities, Born charges and optical vibrations at Γ", "method": {"name": "the dielectric response, starting from the crystal as relaxed in r²SCAN+D3", "program": "our DFT code", "run_in": "r²SCAN+D3", "as_run": ["Our DFT code calculated the response to a field and the vibrations at Γ by perturbation theory in r²SCAN+D3, for the relaxed crystal."], "by_quantity": ["birefringence: r²SCAN+D3, of the electrons alone, at long wavelengths; in size", "refractive index: r²SCAN+D3, of the electrons alone, at long wavelengths"], "in_general": "Perturbation theory gives the electronic permittivity and, except in most magnets, the Born charges. Where it can't take the ground state's functional, another stands in. Harmonic vibrations give the ions' part. Against measurements, r²SCAN's electronic permittivity was typically 5% off (HSE06's 2%), at worst 31% high or 66% low, and the top frequency 3%. Across 120 crystals, r²SCAN's static permittivity was typically 4% off below 20, and 21% above. Our DFT code gives the electrons' response and force constants. A repeat uses VASP. Our own scripts take slopes where runs give only forces or Berry phases, impose symmetry and sum rules, find the modes, and apply Gonze and Lee's formulas.", "caveats": ["Our PAW files hold the 4f electrons of Pr in the core, as those of a trivalent ion, so its 4f moments and levels are left out unless a method treats that shell by name."]}, "notes": ["Our DFT code calculated the response to a field and the vibrations at Γ by perturbation theory in r²SCAN+D3, for the relaxed crystal."], "caution": "Some of these results are doubtful; see the notes after them.", "structure": {"cell": {"a": 8.113, "b": 15.943, "c": 3.603, "beta": 101.37}, "sites": [["Ca", "4b", 0, 0.1138, 0], ["Ca", "4b", 0.1278, 0.3181, 0.3355], ["Pr", "2a", 0.3547, 0, 0.6652], ["B", "2a", 0.74, 0, 0.3752], ["B", "4b", 0.313, 0.1951, 0.7581], ["O", "2a", 0.1737, 0, 0.0832], ["O", "2a", 0.567, 0, 0.2751], ["O", "4b", 0.1591, 0.8309, 0.5586], ["O", "4b", 0.3253, 0.4249, 0.4249], ["O", "4b", 0.3248, 0.2697, 0.9509], ["O", "4b", 0.4548, 0.1465, 0.7598]], "relaxed_in": "r²SCAN+D3", "starting_structure": "a measured one from the Crystallography Open Database"}, "values": {"electronic_permittivity": 3.06, "static_permittivity": null, "refractive_index": 1.749, "birefringence": 0.033, "lowest_optical_vibration_at_Γ_in_cm⁻¹": -23, "highest_vibration_at_Γ_without_the_longitudinal_shift_in_cm⁻¹": 1350, "highest_vibration_at_Γ_with_the_longitudinal_shift_in_cm⁻¹": 1363}, "notes_on_the_results": {"notes": ["Electronic permittivity ε∞, with the ions held: 3.08 along b, and from 2.99 to 3.11 in the plane of a and c, with a mean of 3.06. Well below the gap and above the vibrations, the mean gives a refractive index of 1.749, and the birefringence is 0.033.", "Born charges in e, as means over directions, with their range over an element's sites: Ca +2.39 to +2.44, Pr +3.84, B +1.93 to +2.10, O −2.40 to −1.85.", "The static permittivity is too unsure to count as a result. A polar vibration, at 23i cm⁻¹, is too near zero to tell whether the crystal would distort, since for such a vibration a real frequency under 26 cm⁻¹ can't be told from an imaginary one. From the electrons and the real vibrations alone, the static permittivity would be 13.4 along b, and from 8.39 to 10.3 in the plane of a and c, with a mean of 10.7.", "Optical vibrations at Γ, without the longitudinal shift, run from 23i to 1350 cm⁻¹, and number 51. The lowest one's kinetic energy is 52% O, 24% Ca and 24% Pr, and the highest one's 70% B and 29% O. With the field that a long polar wave brings, the highest frequency in any direction is 1363 cm⁻¹.", "By site, the lowest vibration's kinetic energy is 24% Pr, 20% O3, 16% Ca2 and 15% O5."], "on_the_method": {"caveats": ["The static permittivity is too unsure to count as a result. A polar vibration, at 23i cm⁻¹, is too near zero to tell whether the crystal would distort, since for such a vibration a real frequency under 26 cm⁻¹ can't be told from an imaginary one."]}}, "run_times": {"this_calculation": ["Our DFT code, r²SCAN+D3 DFPT Γ-point phonons, permittivity and Born charges with their ground state (18 atoms, 48 k-points): 5.9 min on 16 vCPUs (AMD EPYC)."]}}